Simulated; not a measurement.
{"fragment": "Me-amd", "formula": "C4H9N2", "abbreviations": {"Me-amd": "N,N'-dimethylacetamidinate, C4H9N2"}, "face": "Ni(111)", "about": "Part of a network of reactions for the thermal atomic layer deposition of Ni on itself. The slab was cut from the crystal at rev-vdW-DF2's lattice (a = 3.497 Å), and is 6.1 Å thick, with its lowest 50% of atoms held. It's a magnet in rev-vdW-DF2, with up to 0.7 μB on an atom, and the learned potentials that proposed its structures take no spin. In rev-vdW-DF2's tests of this slab with Cl, CO and an adatom, a finer k-mesh than the energies' moved an energy of adsorption by up to 0.01 eV (0.8%), a wider cell (where the site was the same) by 0.007 eV (0.4%), and more held layers by 0.01 eV (0.6%), where the percentages are of those energies' mean size. r²SCAN+rVV10 makes the clean slab a stronger magnet than rev-vdW-DF2 does (0.81 μB an atom against 0.65), and can stand apart on it: counted from CH₄ and H₂, it puts a C atom 0.48 eV higher, against at most 0.13 on the pure metals without spin.", "method": "Plane-wave PAW DFT. rev-vdW-DF2 made the structures and vibrations, from starts that learned potentials proposed, and r²SCAN+rVV10, optB88-vdW and RPBE are single points on those structures. optB88-vdW is close kin to rev-vdW-DF2, so their agreement shows little, and RPBE has no dispersion, so it binds large fragments too weakly. A star marks what is adsorbed. Each fragment is alone in its cell on a clean face, where a film that grows is crowded and rough. Energies are electronic, with no zero-point energy unless they say so. The slab is Ni64, with its lowest 32 atoms held, in a cell of 0.85 nm² by 25 Å, with a dipole correction. Its k-mesh is 2×2 shifted for structures and 3×3 shifted for energies, which are extrapolated from a Gaussian smearing of 0.2 eV. Each energy had a search for lower electronic states. rev-vdW-DF2's also tested for a magnet, and the other methods have spin only where it found one. Free molecules and solids were relaxed in rev-vdW-DF2 too, in cells and meshes of their own, and each method has one cutoff for them and the slab. Atoms count as bonded within 1.22 times the sum of their covalent radii plus 0.1 Å, and hollows of different stacking aren't told apart. Wavenumbers are with the slab held still, so by the reduced mass the stretch of a bond to one of its atoms is too low, by up to about half where that atom is much the lighter.", "search": "The learned potential PET-MAD relaxed 112 starts, which were made by docking it at random sites. It then tried 96 changes to the lowest. Another learned potential relaxed 144 more starts. DFT relaxed 5 of the proposed structures.", "known_errors": ["Against 9 binding energies of H, O and small molecules on Ru, Rh and Ir, derived from measurements, the mean absolute error was 0.33 eV (29% of the mean size) in rev-vdW-DF2, 0.49 (43%) in r²SCAN+rVV10, 0.33 (29%) in optB88-vdW and 0.29 (25%) in RPBE. In rev-vdW-DF2, all of them were too strong. RPBE's error is mostly that of NH₃ and two alkanes, which it binds too weakly or not at all. In rev-vdW-DF2, 7 differences between them of over 0.2 eV (0.61 on average) were 25% off, and 100% had the right sign. So rev-vdW-DF2 missed our pass mark (0.2 eV and 25%, with differences under 50% off and 85% right in sign). Trends between faces are barely tested. No measured case had a halogen, a precursor or a large ligand, or was on Mo or a compound.", "A random 75 early fragments were searched again, about three times as hard and from another seed. In rev-vdW-DF2 that found a state over 0.1 eV lower (3% of a mean formation energy) in 6 of them, by at most 0.8 eV. The larger ones among them had had about 50 to 65 starts on PET-MAD, where later ones have 112."], "formation_energy_eV": {"reaction": "4 CH4(g) + 2 NH3(g) → Me-amd* + 6.5 H2(g)", "rev-vdW-DF2": 3.18, "r²SCAN+rVV10": 3.42, "optB88-vdW": 3.05, "RPBE": 5.42, "range": "2.37 eV, 63% of their mean size (0.37 eV without RPBE)", "signs": "agree"}, "in_rev-vdW-DF2": {"bonded": "N to 1 Ni; N to 2 Ni", "bonds_to_the_slab_Å": {"N5–Ni(s)": [1.91], "N11–Ni(s)": [2.06, 2.06]}, "own_bonds_Å": {"C1–N5": 1.46, "N5–C6": 1.31, "C6–C7": 1.5, "C6–N11": 1.38, "N11–C12": 1.47}, "bader_charge_e": -0.38, "bader_charges_e": {"C1": 0.32, "N5": -1.11, "C6": 0.99, "C7": 0.02, "N11": -1.05, "C12": 0.31}, "work_function_eV": {"clean": 5.33, "with_it": 3.67}, "d_band_centre_of_the_bonded_atoms_when_clean_eV": -1.46, "moment_of_the_cell_μB": {"clean": 41.45, "with_it": 41.37}, "largest_move_of_a_slab_atom_Å": 0.15, "wavenumbers_cm-1": "54 69 100 104 113 174 206 229 240 266 324 370 429 519 543 602 799 945 1001 1012 1063 1074 1094 1121 1129 1298 1352 1368 1376 1399 1409 1419 1433 1449 1455 1529 2775 2891 2919 2948 2953 2967 2974 3011 3076", "poses_and_their_eV_above_it_on_the_structures_mesh": [["N to 1 Ni; N to 2 Ni", 0.0], ["N to 1 Ni (×2)", 0.06], ["N to 2 Ni (×2); C to 1 Ni", 0.14], ["N to 2 Ni (×2); C to 1 Ni", 0.56]], "structure_Å": "C1 0.00 0.00 2.83; H2 0.63 0.77 3.31; H3 -0.41 -0.68 3.60; H4 0.66 -0.59 2.18; N5 -1.06 0.60 2.01; C6 -2.05 1.23 2.59; C7 -2.11 1.42 4.08; H8 -2.91 0.80 4.52; H9 -2.34 2.47 4.33; H10 -1.17 1.15 4.56; N11 -3.06 1.74 1.80; C12 -4.16 2.37 2.55; H13 -3.84 3.30 3.05; H14 -4.60 1.68 3.28; H15 -4.99 2.64 1.87; Ni(s) -1.03 0.56 0.10; Ni(s) -3.58 0.63 0.15; Ni(s) -2.37 2.74 0.14"}, "run_times": ["a search for a fragment's poses with the learned potential PET-MAD (79 atoms): 631 s on 16 vCPUs (AMD EPYC).", "relaxations with a learned potential, and not DFT (79 atoms): 23 s on one shared H100.", "rev-vdW-DF2 relaxation of a slab, 6 runs (64 to 79 atoms): 78 to 480 s each on 16 vCPUs (AMD EPYC, Intel Xeon).", "rev-vdW-DF2 single point on a slab, with a search for lower electronic states, 4 runs (64 to 79 atoms): 123 to 396 s each on 16 vCPUs (AMD EPYC, Intel Xeon).", "r²SCAN+rVV10 single point on a slab, with a search for lower electronic states, 2 runs (64 to 79 atoms): 815 to 859 s each on 16 vCPUs (AMD EPYC, Intel Xeon).", "optB88-vdW single point on a slab, with a search for lower electronic states, 2 runs (64 to 79 atoms): 417 to 463 s each on 16 vCPUs (AMD EPYC, Intel Xeon).", "RPBE single point on a slab, with a search for lower electronic states, 2 runs (64 to 79 atoms): 187 to 209 s each on 16 vCPUs (AMD EPYC, Intel Xeon).", "rev-vdW-DF2 force constants of an adsorbate by finite differences in the DFT code, 3 runs (79 atoms): 660 to 1,435 s each on 16 vCPUs (AMD EPYC, Intel Xeon)."]}